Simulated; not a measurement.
{"material": "amorphous SiO₂/largely crystalline HfO₂ with an oxide layer of 75% Be and 25% Th", "family": "dipole layers between amorphous silica and largely crystalline hafnia", "design": {"dopant": "Be", "codopant": "Th", "share": 25}, "added_cations_1e14_per_cm2": {"Be": 5.44, "Th": 1.81}, "method": "Learned potentials made this structure. NEP89 quenched the two films, and PET-MAD relaxed them, and then, with every mass set to 25 u, melted the middle of the stack at 5000 K, held it at 3200 K for 4.5 ps, cooled it to 1400 K in 9 ps and then to 100 K, and relaxed it. r²SCAN at 500 eV (PAW, Γ point, dipole correction) then relaxed it for up to 12 steps, towards 0.12 eV/Å. Atoms tagged 0 stayed where the potentials put them, and those tagged 2 moved as one body. The undoped stacks' and crystalline oxides' values were calculated beforehand in the DFT code, with the same PAW files. A threshold shift is the vacuum step of a blank, which is the same stack with a layer of HfO₂, less this stack's.", "check_against_measurements": "This method missed its check: for six elements, differences between mean shifts were 0.32 V off, where 0.25 was allowed and predicting no change gives 0.44. That supports a large change's direction, and not its size. The other quantities are unchecked. No measured shift was compared for Be. No measured shift was compared for Th.", "limits": "There is no silicon channel, gate metal or fixed charge, and the layer was put at the interface by hand. The potentials have no explicit long-range electrostatics. PET-MAD's energies favour large dipoles more than r²SCAN's do, so it probably exaggerates differences between layers. The slab's free faces can set its gap. The melt's height is fixed by an assumed volume for each oxide, which the added thickness mostly repeats.", "note": "This is one small glass. Its step scatters from glass to glass by 0.6 to 1.2 V, depending on the layer, so only the mean of many is a prediction. A state's shares are as the DFT code divides it among the atoms, and another division would give other shares.", "zero_of_the_shifts": "The blank only adds HfO₂ to HfO₂, which should shift nothing, yet its vacuum step lies 0.26 ± 0.05 V from that of the stack with no layer, for an unknown cause. So the zero of these shifts is unsure by about that much, and those from the blank were mostly more negative than the measured ones. This layer's mean shift is negative from the blank and positive from the stack with no layer, so the calculation doesn't show which way it moves a threshold.", "threshold_shift_of_all_cells_V": {"mean": -0.109, "standard_error": 0.065, "cells": 127, "mean_from_the_stack_with_no_layer": 0.157}, "r2SCAN": {"vacuum_step_hafnia_less_silica_eV": -0.802, "slab_gap_eV": 4.08, "highest_filled_state_shares": {"O": 0.96, "Si": 0.0, "Hf": 0.04, "Th": 0.0, "Be": 0.0}, "lowest_empty_state_shares": {"O": 0.42, "Si": 0.01, "Hf": 0.54, "Th": 0.02, "Be": 0.01}, "threshold_shift_V": -0.843, "largest_force_left_eV_per_angstrom": 0.106, "dopants": {"Be": {"effective_coordination_number": 3.28, "oxygen_bond_angstrom": 1.581, "share_of_its_oxygens_on_Si": 0.44, "share_of_its_oxygens_on_Hf": 0.56}, "Th": {"effective_coordination_number": 5.26, "oxygen_bond_angstrom": 2.325, "share_of_its_oxygens_on_Si": 0.31, "share_of_its_oxygens_on_Hf": 0.69}}, "Si_O_Si_bridges": 41, "oxygens_on_one_Si": 13, "O_O_bonds": 0}, "structure_from_the_learned_potentials": {"cell_angstrom": [10.5, 10.5, 28.0], "elements": "O Si Si O O Si Si O O Si O O Si O O O O O Si O O O O O O O O O Si O O Si O O O Si Si O O O Si O O O Si O O Si O O Si Si Si O Si O O O O Si O O Si Si Si O Si Si O O O O O O Hf O Hf Hf O O O O Hf Hf O Hf O O O O O O Hf Hf O O Hf Hf O O Hf O O Hf Hf O O O O Hf Hf O O Hf O O Hf O O O O O Hf O O Hf O Hf O Hf O O O O Hf O O O Hf O O O O Hf O Th Be Th O Be O O O O Be O Be O Be Be O O", "tags": "011101000001011010001111010101010000000011110111101000111001010111011001112211222121221112221211221122122221111211211122121212111222221211221121111111111111111111", "positions_angstrom": [[0.079, 10.281, 7.627], [1.065, 3.652, 11.494], [6.557, 3.126, 9.018], [1.053, 3.668, 9.84], [1.404, 2.57, 7.423], [5.212, 4.955, 10.642], [5.028, 10.358, 6.992], [2.867, 2.865, 5.313], [10.083, 4.404, 7.647], [9.795, 4.608, 6.036], [2.537, 8.238, 8.396], [6.474, 4.598, 9.644], [1.362, 2.436, 5.802], [0.295, 6.406, 16.547], [4.839, 7.458, 13.884], [9.0, 10.304, 5.468], [8.344, 7.945, 11.67], [5.268, 10.115, 8.571], [1.043, 3.939, 8.223], [8.203, 4.44, 5.684], [8.599, 9.178, 9.21], [5.357, 6.154, 11.687], [1.161, 5.167, 12.078], [0.583, 9.144, 9.954], [4.459, 1.349, 6.688], [1.965, 0.626, 10.863], [0.972, 0.906, 5.412], [1.747, 8.525, 17.613], [0.024, 10.211, 5.99], [2.906, 7.154, 12.1], [4.045, 9.175, 6.458], [3.793, 3.544, 12.792], [6.815, 3.069, 7.467], [0.403, 8.743, 5.468], [2.076, 5.134, 7.828], [9.358, 0.05, 8.68], [3.682, 5.298, 8.05], [0.218, 3.483, 5.275], [10.279, 6.094, 5.586], [7.656, 1.917, 5.349], [4.196, 6.485, 12.797], [0.332, 7.581, 12.463], [10.291, 3.064, 12.249], [4.471, 2.437, 13.746], [0.621, 7.326, 6.209], [4.001, 5.293, 9.628], [10.168, 10.292, 12.131], [5.513, 9.791, 10.14], [6.183, 8.266, 10.068], [2.228, 7.192, 5.998], [0.492, 0.061, 10.806], [4.264, 2.882, 6.159], [7.805, 0.562, 6.213], [8.265, 0.832, 7.758], [1.668, 10.18, 14.563], [4.87, 3.62, 11.529], [6.273, 1.932, 9.922], [6.435, 10.212, 6.209], [4.238, 3.925, 7.417], [9.286, 7.48, 12.932], [4.31, 6.599, 7.297], [1.228, 6.709, 10.084], [3.308, 7.849, 7.007], [1.406, 6.689, 11.684], [1.091, 7.937, 9.051], [9.948, 0.951, 9.856], [7.058, 3.302, 5.896], [7.692, 8.798, 10.497], [9.49, 9.012, 16.755], [5.545, 3.432, 5.28], [0.199, 7.421, 7.793], [2.433, 3.018, 12.14], [7.064, 7.55, 18.609], [6.931, 8.247, 16.032], [4.207, 3.792, 21.199], [0.326, 3.795, 22.674], [2.954, 10.247, 17.596], [4.95, 7.467, 15.82], [5.623, 5.547, 20.716], [3.093, 5.542, 20.911], [2.767, 0.291, 22.722], [4.491, 10.316, 11.256], [6.871, 2.041, 22.3], [10.31, 4.519, 16.966], [8.344, 5.543, 20.912], [6.872, 9.041, 22.3], [2.513, 10.167, 13.233], [3.073, 1.85, 17.884], [9.377, 0.232, 19.113], [8.017, 7.291, 22.723], [5.576, 3.795, 22.672], [5.62, 2.045, 20.714], [8.578, 1.717, 18.079], [1.622, 9.04, 22.301], [6.97, 2.966, 18.145], [9.676, 3.399, 18.799], [1.622, 5.541, 22.302], [4.209, 7.292, 21.201], [6.871, 0.172, 17.765], [2.577, 0.293, 15.758], [1.622, 2.041, 22.3], [0.326, 0.295, 22.673], [8.94, 5.933, 13.281], [9.459, 3.792, 21.2], [9.458, 7.294, 21.2], [0.325, 7.297, 22.676], [0.371, 2.046, 20.716], [4.484, 0.186, 19.07], [0.16, 1.827, 17.163], [5.839, 9.044, 18.626], [8.454, 7.26, 17.312], [3.094, 9.041, 20.912], [1.58, 4.197, 17.976], [8.948, 3.98, 13.499], [8.017, 0.291, 22.722], [8.345, 5.251, 16.978], [6.619, 4.127, 16.466], [4.335, 3.832, 19.072], [2.767, 7.289, 22.724], [3.093, 2.044, 20.91], [4.28, 7.441, 19.078], [8.344, 9.043, 20.912], [0.13, 9.163, 18.598], [2.768, 3.791, 22.725], [9.645, 7.455, 18.978], [9.458, 0.293, 21.198], [7.671, 3.11, 12.237], [1.252, 2.242, 18.731], [1.51, 0.196, 18.952], [4.207, 0.293, 21.199], [5.575, 0.296, 22.672], [0.373, 5.547, 20.717], [8.344, 2.043, 20.91], [5.575, 7.295, 22.675], [7.41, 10.261, 15.552], [0.372, 9.045, 20.716], [9.098, 8.437, 14.234], [5.779, 0.56, 14.847], [6.872, 5.541, 22.301], [5.622, 9.045, 20.717], [3.042, 6.819, 16.236], [5.388, 5.705, 16.702], [8.018, 3.791, 22.724], [5.07, 2.099, 18.423], [5.139, 2.641, 16.412], [6.433, 1.484, 12.46], [2.977, 0.028, 11.821], [3.335, 5.68, 18.21], [10.068, 3.445, 15.252], [1.574, 7.524, 16.289], [8.102, 0.43, 13.709], [0.19, 0.551, 14.615], [1.155, 8.669, 15.1], [7.3, 3.779, 14.728], [4.892, 1.806, 15.122], [8.548, 1.359, 16.121], [9.628, 0.235, 13.421], [7.007, 10.266, 10.917], [10.112, 1.757, 15.657], [10.124, 8.719, 15.329], [3.77, 5.031, 13.448], [4.578, 9.081, 16.992]]}, "structure_after_r2SCAN": {"cell_angstrom": [10.5, 10.5, 28.0], "elements": "O Si Si O O Si Si O O Si O O Si O O O O O Si O O O O O O O O O Si O O Si O O O Si Si O O O Si O O O Si O O Si O O Si Si Si O Si O O O O Si O O Si Si Si O Si Si O O O O O O Hf O Hf Hf O O O O Hf Hf O Hf O O O O O O Hf Hf O O Hf Hf O O Hf O O Hf Hf O O O O Hf Hf O O Hf O O Hf O O O O O Hf O O Hf O Hf O Hf O O O O Hf O O O Hf O O O O Hf O Th Be Th O Be O O O O Be O Be O Be Be O O", "tags": "011101000001011010001111010101010000000011110111101000111001010111011001112211222121221112221211221122122221111211211122121212111222221211221121111111111111111111", "positions_angstrom": [[0.079, 10.281, 7.627], [1.105, 3.635, 11.478], [6.603, 3.163, 9.014], [1.063, 3.67, 9.83], [1.404, 2.57, 7.423], [5.272, 5.017, 10.584], [5.028, 10.358, 6.992], [2.867, 2.865, 5.313], [10.083, 4.404, 7.647], [9.795, 4.608, 6.036], [2.537, 8.238, 8.396], [6.522, 4.654, 9.582], [1.362, 2.436, 5.802], [0.481, 6.759, 16.352], [4.947, 7.631, 13.694], [9.0, 10.304, 5.468], [8.426, 8.067, 11.646], [5.268, 10.115, 8.571], [1.043, 3.939, 8.223], [8.203, 4.44, 5.684], [8.617, 9.163, 9.164], [5.45, 6.222, 11.608], [1.103, 5.16, 12.074], [0.611, 9.145, 9.95], [4.459, 1.349, 6.688], [2.021, 0.703, 10.706], [0.972, 0.906, 5.412], [1.929, 8.857, 17.449], [0.024, 10.211, 5.99], [2.949, 7.135, 11.994], [4.045, 9.175, 6.458], [3.877, 3.641, 12.735], [6.815, 3.069, 7.467], [0.403, 8.743, 5.468], [2.076, 5.134, 7.828], [9.358, 0.05, 8.68], [3.682, 5.298, 8.05], [0.218, 3.483, 5.275], [10.279, 6.094, 5.586], [7.656, 1.917, 5.349], [4.283, 6.574, 12.7], [0.422, 7.623, 12.451], [10.357, 2.968, 12.216], [4.577, 2.554, 13.674], [0.621, 7.326, 6.209], [4.016, 5.323, 9.619], [10.358, 10.333, 12.149], [5.561, 9.844, 10.128], [6.207, 8.307, 10.074], [2.228, 7.192, 5.998], [0.567, 0.084, 10.758], [4.264, 2.882, 6.159], [7.805, 0.562, 6.213], [8.265, 0.832, 7.758], [1.787, 10.502, 14.433], [4.932, 3.692, 11.463], [6.297, 1.964, 9.9], [6.435, 10.212, 6.209], [4.238, 3.925, 7.417], [9.366, 7.578, 12.887], [4.31, 6.599, 7.297], [1.21, 6.686, 10.063], [3.308, 7.849, 7.007], [1.429, 6.673, 11.658], [1.095, 7.928, 9.049], [9.944, 0.939, 9.862], [7.058, 3.302, 5.896], [7.719, 8.838, 10.467], [9.618, 9.356, 16.59], [5.545, 3.432, 5.28], [0.199, 7.421, 7.793], [2.516, 3.093, 12.103], [7.313, 7.904, 18.545], [7.054, 8.577, 16.006], [4.443, 4.174, 20.988], [0.562, 4.176, 22.462], [3.151, 10.57, 17.43], [5.101, 7.801, 15.622], [5.859, 5.928, 20.505], [3.329, 5.923, 20.7], [3.003, 0.672, 22.511], [4.548, 10.414, 11.211], [7.107, 2.423, 22.088], [10.509, 4.862, 16.764], [8.58, 5.924, 20.7], [7.108, 9.422, 22.088], [2.662, 10.42, 13.128], [3.292, 2.182, 17.682], [9.575, 0.61, 18.909], [8.252, 7.672, 22.512], [5.812, 4.176, 22.46], [5.856, 2.426, 20.503], [8.805, 2.137, 17.938], [1.858, 9.421, 22.09], [7.164, 3.341, 17.982], [9.877, 3.826, 18.633], [1.858, 5.922, 22.091], [4.445, 7.674, 20.989], [7.07, 0.534, 17.591], [2.712, 0.608, 15.617], [1.858, 2.423, 22.088], [0.562, 0.676, 22.462], [8.959, 6.036, 13.136], [9.695, 4.174, 20.988], [9.694, 7.675, 20.988], [0.561, 7.678, 22.464], [0.607, 2.427, 20.505], [4.703, 0.528, 18.872], [0.366, 2.274, 17.002], [6.035, 9.357, 18.404], [8.616, 7.576, 17.187], [3.33, 9.422, 20.7], [1.802, 4.563, 17.745], [9.027, 4.115, 13.345], [8.253, 0.672, 22.511], [8.529, 5.579, 16.791], [6.786, 4.478, 16.316], [4.515, 4.194, 18.862], [3.003, 7.67, 22.513], [3.329, 2.425, 20.699], [4.502, 7.83, 18.865], [8.58, 9.424, 20.7], [0.309, 9.53, 18.398], [3.004, 4.173, 22.514], [9.889, 7.798, 18.787], [9.694, 0.674, 20.987], [7.722, 3.282, 12.078], [1.517, 2.617, 18.54], [1.683, 0.568, 18.738], [4.443, 0.674, 20.987], [5.811, 0.678, 22.461], [0.609, 5.928, 20.506], [8.58, 2.425, 20.698], [5.811, 7.677, 22.464], [7.657, 10.584, 15.514], [0.608, 9.427, 20.504], [9.172, 8.458, 14.228], [6.004, 0.825, 14.77], [7.108, 5.922, 22.09], [5.858, 9.427, 20.505], [3.209, 7.178, 16.038], [5.541, 6.05, 16.511], [8.254, 4.172, 22.513], [5.278, 2.445, 18.254], [5.344, 2.966, 16.257], [6.554, 1.601, 12.402], [3.055, 0.192, 11.695], [3.498, 6.054, 18.026], [10.236, 3.769, 15.065], [1.744, 7.869, 16.114], [8.312, 0.693, 13.611], [0.377, 0.946, 14.466], [1.262, 8.997, 14.952], [7.436, 3.993, 14.603], [5.093, 2.05, 15.04], [8.772, 1.711, 15.993], [9.836, 0.635, 13.277], [7.061, 10.317, 10.868], [10.312, 2.13, 15.509], [10.25, 8.879, 15.202], [3.866, 5.133, 13.388], [4.734, 9.42, 16.784]]}, "run_times": ["melt and quench of 2 cells with the learned potential PET-MAD, 64 runs (162 atoms): 2,350 to 7,315 s each on 4 vCPUs (AMD EPYC, Intel Xeon).", "r²SCAN relaxation, 128 runs (162 atoms): 141 to 1,270 s each on 16 vCPUs (AMD EPYC, Intel Xeon).", "HSE06 single point, 4 runs (162 atoms): 645 to 1,052 s each on 16 vCPUs (AMD EPYC, Intel Xeon)."]}